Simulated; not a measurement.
{"formula": "Sr3P4", "space_group": "Fdd2", "property": "point defect", "of": {"defect": "P vacancy", "site": ["P", "16b", 0.0915, 0.1726, 0.9948]}, "method": {"name": "HSE06 supercell at one k-point, with the atoms held where r²SCAN+rVV10 left them after a search in PBEsol, and corrected for its size", "program": "VASP 6.6.1, with our DFT code for the band gap and the permittivities, and pydefect 0.10.1 for the correction", "known_error": "This sort of defect wasn't checked systematically, but donors' levels deeper than 0.1 eV were 0.3 eV from measured ones on average, and anion vacancies' 0.5 eV."}, "notes": ["A shallow level's depth isn't the hybrid's own, since the model takes its mass and permittivity from the study in r²SCAN."], "caution": "Some of these results are doubtful; see the notes after them.", "values": {"host_band_gap_eV": 1.5, "stable_charges": [1, 0], "further_charges_may_be_stable": true, "transition_levels": [{"charges": "+1/0", "above_valence_band_eV": 1.44, "below_conduction_band_eV": 0.05, "kind": "shallow donor"}]}, "structure": {"cell": {"a": 14.26, "b": 17.33, "c": 5.833}, "sites": [["Sr", "8a", 0, 0, 0], ["Sr", "16b", 0.0022, 0.1684, 0.5048], ["P", "16b", 0.0808, 0.4988, 1.002], ["P", "16b", 0.0915, 0.1726, 0.9948]], "relaxed_in": "r²SCAN+rVV10", "starting_structure": "a measured one from the Crystallography Open Database"}, "ground_state": {"method": "r²SCAN+rVV10", "program": "our DFT code", "energy_above_hull_meV_per_atom": 0, "magnetic_order": "none"}, "notes_on_the_results": {"notes": ["Charges from +3 to −1 were calculated, in a supercell of 56 atoms whose images lie 11.7 Å apart. There, at one mean-value k-point, away from Γ, VASP relaxed eight defect structures with PBEsol, and then, with r²SCAN+rVV10, the best at each charge that the defect held. A relaxation stops, often at its first step in the second functional, once it is predicted to gain under 4 meV more in the first or 8 meV in the second, and that gain is counted. One that runs out of steps may have up to 50 meV left. The size correction (after Kumagai and Oba) uses a static permittivity of 12.3 to 16.3 by axis. Of two sites it is on the one that is lowest at a charge of +1, by 0.83 eV in PBEsol. Its other charges were started only there, and on another site its levels may differ.", "VASP then ran HSE06 on three of the defect's structures and on the perfect cell, with the atoms held. Those are the states that were stable in r²SCAN or might become so, and the hybrid hasn't tested any other charge. The valence-band top is the perfect cell's highest level, moved by r²SCAN's step from its k-point to the true top, and the gap of 1.5 eV is HSE06's by our DFT code.", "As the Fermi level rises through the gap, the defect's charge seems to go from +1 to 0. (+1/0) is shallow: no deeper state of its electron was found, and a hydrogen-like model with a calculated band mass of 0.77 free-electron masses binds it by roughly 0.052 eV. No negative state was found to be stable in the gap (but no starting structure put a second electron into the first one's distortion).", "Counting from the valence-band top, the study from r²SCAN+rVV10's energies, in the same gap, has (+1/0) at 1.41 eV. That study's energy at a charge of 0 isn't plain r²SCAN's, whose self-interaction tends to spread a carrier. The trapped electron's energy is taken from its orbital, as calculated in the same structure without that carrier. Not all of that study's levels are settled.", "At a charge of +1, its nearest P (at first 2.23 Å away) moves about 0.1 Å inwards.", "The study in r²SCAN has these doubts, which the hybrid hasn't tested. A separate search, for the crystal's doping limits, found this defect lower, with a formation energy at the valence-band top of 1.97 eV at a charge of −1, though perhaps on another site. So a stable charge or a level may be missing or wrong here.", "The remaining notes are on the crystal's structure and ground state.", "At its size, the gap in r²SCAN+rVV10 is typically 20 to 40% too narrow, by our tests, and can be under half the real one."]}, "run_times": {"this_property": ["Our DFT code, r²SCAN single point, 2 runs (14 atoms): 14 s (24 k-points) and 38 s (160 k-points) on 4 vCPUs (AMD EPYC).", "Our DFT code, r²SCAN single point with band energies (14 atoms, 24 k-points, bands at 45 k-points): 9 s on 16 vCPUs (AMD EPYC).", "Our DFT code, r²SCAN single point with band energies, 3 runs (14 atoms): from 17 s (24 k-points, bands at 15 k-points) to 23 s (24 k-points, bands at 26 k-points) on 4 vCPUs (AMD EPYC), summing to 60 s.", "Our DFT code, HSE06 single point with band energies (14 atoms, 75 k-points, bands at 4 k-points): 4.7 min on 16 vCPUs (AMD EPYC).", "Our DFT code, r²SCAN DFPT Γ-point phonons, permittivity and Born charges with their ground state (14 atoms, 81 k-points, further k-points of its own for the field's response): 76 s on 16 vCPUs (AMD EPYC).", "pydefect, finite-size charge corrections, 14 runs: 2 to 3 s each on 4 vCPUs, summing to 31 s.", "Its runs, timed or not, include those on the perfect crystal, and the semilocal search for the defect's structures."]}}